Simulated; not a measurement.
{"material": "amorphous Co₆₀B₂₈Ni₁₂", "nominal_atomic_percent": {"B": 28.0, "Co": 60.0, "Ni": 12.0}, "how_its_cells_were_made": "The learned potential PET-OMat-S 1.0 cooled 4 melts of about 100 atoms (starting temperature 2500 to 3000 K) at 68 to 82 K/ps, with its pressure corrected to DFT's, to 45% of their starting temperature, and then to 300 K in a few ps. VASP, in r²SCAN at one k-point, with collinear spin from a ferromagnetic start, then relaxed each glass's atoms and volume at 0 K. So fast a quench leaves more disorder than a real glass has, and the composition may really crystallise or unmix.", "cell": "Number 2 of 4. One cell's values scatter about the glass's.", "atoms_in_the_cell": {"B": 28, "Co": 60, "Ni": 12}, "structure": {"method": "A learned potential's quench, relaxed in r²SCAN by VASP.", "cubic_cell_side_angstrom": 9.751, "positions_angstrom": {"B": [[8.6, 4.49, 1.62], [4.24, 1.32, 6.92], [2.09, 2.36, 3.19], [9.65, 3.52, 0.33], [9.53, 9.26, 0.05], [6.33, 2.29, 2.66], [3.56, 9.32, 9.5], [3.19, 2.45, 7.86], [5.24, 4.43, 6.04], [4.42, 6.35, 8.39], [1.92, 9.22, 6.32], [6.69, 6.18, 9.56], [6.36, 9.28, 0.52], [0.37, 8.09, 2.84], [7.62, 9.68, 5.32], [3.51, 3.14, 4.08], [0.52, 6.55, 9.04], [7.05, 1.45, 7.82], [1.21, 5.26, 4.13], [8.97, 2.96, 4.78], [2.87, 6.43, 7.33], [1.93, 3.41, 6.94], [7.52, 6.88, 3.71], [4.38, 7.02, 4.54], [4.92, 3.53, 0.03], [2.87, 5.86, 1.44], [9.63, 1.5, 0.15], [6.65, 5.58, 6.33]], "Co": [[8.37, 8.68, 3.76], [5.98, 1.91, 0.67], [6.0, 8.09, 2.72], [7.38, 9.28, 7.27], [4.41, 6.37, 2.6], [7.08, 0.37, 2.16], [3.79, 8.12, 7.92], [1.98, 6.82, 3.08], [2.53, 4.32, 2.73], [9.17, 6.25, 2.7], [0.7, 7.67, 0.91], [8.39, 2.79, 8.58], [5.21, 7.76, 0.21], [2.5, 6.31, 9.32], [5.29, 0.62, 3.73], [3.98, 2.17, 2.34], [7.94, 8.08, 1.18], [7.14, 3.51, 6.15], [5.41, 2.63, 8.02], [0.28, 7.03, 4.77], [1.41, 8.18, 8.11], [3.04, 1.17, 4.61], [8.13, 5.23, 7.71], [3.7, 8.6, 3.57], [0.74, 4.68, 8.53], [8.76, 5.07, 5.04], [3.61, 1.74, 9.73], [4.63, 0.01, 1.47], [2.7, 0.49, 7.85], [1.2, 1.41, 6.2], [3.43, 4.55, 7.91], [4.09, 9.29, 5.94], [0.13, 3.82, 3.09], [5.99, 8.39, 5.02], [1.67, 0.18, 0.23], [7.49, 3.97, 3.3], [0.92, 5.13, 1.16], [4.73, 6.41, 6.37], [2.32, 0.38, 2.41], [0.04, 6.61, 7.03], [9.54, 0.16, 1.97], [5.38, 0.19, 8.51], [0.04, 0.47, 8.06], [1.37, 9.1, 4.29], [9.64, 3.52, 6.66], [2.92, 3.93, 0.41], [1.64, 3.35, 4.87], [8.67, 7.93, 8.58], [6.09, 5.7, 4.38], [8.35, 2.4, 1.56], [0.35, 1.5, 3.83], [6.94, 4.12, 0.27], [3.04, 8.04, 1.27], [3.8, 3.06, 6.08], [8.51, 1.5, 6.29], [7.83, 0.55, 9.52], [8.64, 5.9, 0.2], [4.73, 5.48, 0.4], [5.82, 4.9, 8.05], [9.57, 8.96, 6.12]], "Ni": [[6.82, 5.96, 1.91], [6.0, 1.15, 6.03], [1.33, 2.41, 8.67], [7.66, 1.59, 4.06], [5.27, 4.06, 2.17], [1.26, 2.38, 1.4], [1.67, 5.28, 6.2], [7.79, 7.18, 5.8], [6.37, 7.26, 7.88], [3.59, 5.13, 4.67], [2.59, 7.43, 5.61], [5.48, 3.04, 4.36]]}}, "density": {"method": "The volume that VASP's r²SCAN gave after the learned potential's quench.", "known_error": "Against 31 measured amorphous metals it was 3% high on average, and its root-mean-square error in a change was 9%.", "g_per_cm3": 8.14}}